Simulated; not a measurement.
{"series": "Ions by the loss of Me from InHₙMe, in the gas", "what_changes": "the number of H ligands, n", "about": "These values are gathered from the members' own records, and the series may have further members that aren't given here. A pair of members is compared in the methods that have both. The methods disagree on it if two put it in opposite orders, each by more than any stated margin, and it's otherwise too close to tell if one is within that margin. Signs are counted likewise. A percentage is null where the mean size is within the margin. Agreement between methods doesn't show that they're right.", "quantities": [{"quantity": "the threshold at 0 K of dissociative attachment, with the electron on what is lost, in eV", "methods_and_checks": ["A threshold is the least energy that an electron has to bring for the parts at rest, with no barrier or resonance calculated, and a negative one means that the step gives out energy. Single points in PySCF, in a triple-zeta basis with diffuse functions (quadruple zeta for CCSD(T)), on ωB97X-D3(BJ) structures, with a shared spin–orbit shift and, unless the value is vertical, zero-point energy. A member may never have been made. Each ion has the lowest form that any start reached. Other isomers weren't searched for, and may lie lower. Thresholds of attachment aren't checked against measurements."], "members": [{"member": "e⁻ + InMe → In + CH3⁻", "ωB97M-V": 2.17, "PBE0-D3(BJ)": 2.22, "r²SCAN-D4": 2.15, "B2GP-PLYP-D3(BJ)": 2.22, "CCSD(T)": 2.14}, {"member": "e⁻ + InHMe → InH + CH3⁻", "ωB97M-V": 1.1, "PBE0-D3(BJ)": 1.23, "r²SCAN-D4": 1.24, "B2GP-PLYP-D3(BJ)": 1.1, "CCSD(T)": 1.0}, {"member": "e⁻ + InH2Me → InH2 + CH3⁻", "ωB97M-V": 2.7, "PBE0-D3(BJ)": 2.7, "r²SCAN-D4": 2.59, "B2GP-PLYP-D3(BJ)": 2.73, "CCSD(T)": 2.68}], "agreement": {"margin": 0.05, "all methods": {"on_each_member's_sign": {"agree": 3, "disagree": 0}, "on_each_pair's_order": {"agree": 3, "disagree": 0}}, "PBE0-D3(BJ) against ωB97M-V": {"on_each_member's_sign": {"agree": 3, "disagree": 0}, "on_each_pair's_order": {"agree": 3, "disagree": 0}, "mean_difference": 0.06, "mean_absolute_difference_as_percent_of_the_mean_size": 3.0, "mean_absolute_difference_in_changes_between_members_as_percent_of_their_mean_size": 8.1}, "r²SCAN-D4 against ωB97M-V": {"on_each_member's_sign": {"agree": 3, "disagree": 0}, "on_each_pair's_order": {"agree": 3, "disagree": 0}, "mean_difference": 0.00333, "mean_absolute_difference_as_percent_of_the_mean_size": 4.5, "mean_absolute_difference_in_changes_between_members_as_percent_of_their_mean_size": 15.6}, "B2GP-PLYP-D3(BJ) against ωB97M-V": {"on_each_member's_sign": {"agree": 3, "disagree": 0}, "on_each_pair's_order": {"agree": 3, "disagree": 0}, "mean_difference": 0.0267, "mean_absolute_difference_as_percent_of_the_mean_size": 1.3, "mean_absolute_difference_in_changes_between_members_as_percent_of_their_mean_size": 3.1}, "CCSD(T) against ωB97M-V": {"on_each_member's_sign": {"agree": 3, "disagree": 0}, "on_each_pair's_order": {"agree": 3, "disagree": 0}, "mean_difference": -0.05, "mean_absolute_difference_as_percent_of_the_mean_size": 2.5, "mean_absolute_difference_in_changes_between_members_as_percent_of_their_mean_size": 5.0}}}, {"quantity": "the threshold at 0 K of dissociative ionisation, in eV", "methods_and_checks": ["A threshold is the least energy that an electron has to bring for the parts at rest, with no barrier or resonance calculated, and a negative one means that the step gives out energy. Single points in PySCF, in a triple-zeta basis with diffuse functions (quadruple zeta for CCSD(T)), on ωB97X-D3(BJ) structures, with a shared spin–orbit shift and, unless the value is vertical, zero-point energy. A member may never have been made. Each ion has the lowest form that any start reached. Other isomers weren't searched for, and may lie lower. The check that follows covers only the members that are marked as within it. On 16 measured thresholds of dissociative ionisation (of halomethanes, three hydrides and three carbonyls), ωB97M-V is off by a mean of 0.25 eV (2.1%), which passes the limit of 3% that was set beforehand, as do its trends."], "members": [{"member": "e⁻ + InMe → In⁺ + CH3 + 2 e⁻", "ωB97M-V": 7.98, "PBE0-D3(BJ)": 7.97, "r²SCAN-D4": 7.93, "B2GP-PLYP-D3(BJ)": 7.9, "CCSD(T)": 7.95}, {"member": "e⁻ + InHMe → InH⁺ + CH3 + 2 e⁻", "ωB97M-V": 9.17, "PBE0-D3(BJ)": 9.07, "r²SCAN-D4": 8.99, "B2GP-PLYP-D3(BJ)": 9.0, "CCSD(T)": 9.09}, {"member": "e⁻ + InH2Me → InH2⁺ + CH3 + 2 e⁻", "ωB97M-V": 9.41, "PBE0-D3(BJ)": 9.34, "r²SCAN-D4": 9.26, "B2GP-PLYP-D3(BJ)": 9.33, "CCSD(T)": 9.41}], "agreement": {"margin": 0.05, "all methods": {"on_each_member's_sign": {"agree": 3, "disagree": 0}, "on_each_pair's_order": {"agree": 3, "disagree": 0}}, "PBE0-D3(BJ) against ωB97M-V": {"on_each_member's_sign": {"agree": 3, "disagree": 0}, "on_each_pair's_order": {"agree": 3, "disagree": 0}, "mean_difference": -0.06, "mean_absolute_difference_as_percent_of_the_mean_size": 0.7, "mean_absolute_difference_in_changes_between_members_as_percent_of_their_mean_size": 6.3}, "r²SCAN-D4 against ωB97M-V": {"on_each_member's_sign": {"agree": 3, "disagree": 0}, "on_each_pair's_order": {"agree": 3, "disagree": 0}, "mean_difference": -0.127, "mean_absolute_difference_as_percent_of_the_mean_size": 1.4, "mean_absolute_difference_in_changes_between_members_as_percent_of_their_mean_size": 9.1}, "B2GP-PLYP-D3(BJ) against ωB97M-V": {"on_each_member's_sign": {"agree": 3, "disagree": 0}, "on_each_pair's_order": {"agree": 3, "disagree": 0}, "mean_difference": -0.11, "mean_absolute_difference_as_percent_of_the_mean_size": 1.2, "mean_absolute_difference_in_changes_between_members_as_percent_of_their_mean_size": 6.3}, "CCSD(T) against ωB97M-V": {"on_each_member's_sign": {"agree": 3, "disagree": 0}, "on_each_pair's_order": {"agree": 3, "disagree": 0}, "mean_difference": -0.0367, "mean_absolute_difference_as_percent_of_the_mean_size": 0.4, "mean_absolute_difference_in_changes_between_members_as_percent_of_their_mean_size": 5.6}}}, {"quantity": "the threshold at 0 K of dissociative attachment, with the electron on what remains, in eV", "methods_and_checks": ["A threshold is the least energy that an electron has to bring for the parts at rest, with no barrier or resonance calculated, and a negative one means that the step gives out energy. Single points in PySCF, in a triple-zeta basis with diffuse functions (quadruple zeta for CCSD(T)), on ωB97X-D3(BJ) structures, with a shared spin–orbit shift and, unless the value is vertical, zero-point energy. A member may never have been made. Each ion has the lowest form that any start reached. Other isomers weren't searched for, and may lie lower. Thresholds of attachment aren't checked against measurements."], "members": [{"member": "e⁻ + InMe → In⁻ + CH3", "note": "One determinant may give only part of the spin–orbit lowering of the free In⁻, so thresholds that produce it may be too high.", "ωB97M-V": 1.98, "PBE0-D3(BJ)": 1.77, "r²SCAN-D4": 1.57, "B2GP-PLYP-D3(BJ)": 1.94, "CCSD(T)": 1.9}, {"member": "e⁻ + InHMe → InH⁻ + CH3", "ωB97M-V": 0.89, "PBE0-D3(BJ)": 0.78, "r²SCAN-D4": 0.66, "B2GP-PLYP-D3(BJ)": 0.81, "CCSD(T)": 0.76}, {"member": "e⁻ + InH2Me → InH2⁻ + CH3", "ωB97M-V": 1.4, "PBE0-D3(BJ)": 1.31, "r²SCAN-D4": 1.15, "B2GP-PLYP-D3(BJ)": 1.36, "CCSD(T)": 1.32}], "agreement": {"margin": 0.05, "all methods": {"on_each_member's_sign": {"agree": 3, "disagree": 0}, "on_each_pair's_order": {"agree": 3, "disagree": 0}}, "PBE0-D3(BJ) against ωB97M-V": {"on_each_member's_sign": {"agree": 3, "disagree": 0}, "on_each_pair's_order": {"agree": 3, "disagree": 0}, "mean_difference": -0.137, "mean_absolute_difference_as_percent_of_the_mean_size": 9.6, "mean_absolute_difference_in_changes_between_members_as_percent_of_their_mean_size": 11.0}, "r²SCAN-D4 against ωB97M-V": {"on_each_member's_sign": {"agree": 3, "disagree": 0}, "on_each_pair's_order": {"agree": 3, "disagree": 0}, "mean_difference": -0.297, "mean_absolute_difference_as_percent_of_the_mean_size": 20.8, "mean_absolute_difference_in_changes_between_members_as_percent_of_their_mean_size": 16.5}, "B2GP-PLYP-D3(BJ) against ωB97M-V": {"on_each_member's_sign": {"agree": 3, "disagree": 0}, "on_each_pair's_order": {"agree": 3, "disagree": 0}, "mean_difference": -0.0533, "mean_absolute_difference_as_percent_of_the_mean_size": 3.7, "mean_absolute_difference_in_changes_between_members_as_percent_of_their_mean_size": 3.7}, "CCSD(T) against ωB97M-V": {"on_each_member's_sign": {"agree": 3, "disagree": 0}, "on_each_pair's_order": {"agree": 3, "disagree": 0}, "mean_difference": -0.0967, "mean_absolute_difference_as_percent_of_the_mean_size": 6.8, "mean_absolute_difference_in_changes_between_members_as_percent_of_their_mean_size": 4.6}}}]}